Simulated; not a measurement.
{"formula": "CoNi2Zn4", "space_group": "I4/mmm", "property": "electric field gradients and quadrupole couplings", "method": {"name": "r²SCAN", "program": "our DFT code", "known_error": "In our tests on 74 crystals, none a known magnet or with a U, 83 quadrupole couplings lay typically 10% from the measured ones, but small ones can be far off, and in four salts with nearly degenerate d orbitals Fe's Mössbauer splittings were mostly 1.6 to 3 times too large."}, "notes": ["The gradients are for atoms at rest. Vzz is the tensor's principal value of largest size. A coupling is the size of eQVzz/h, for the isotope's tabulated quadrupole moment Q (Stone, IAEA, INDC(NDS)-0833, 2021).", "The gradient at Ni is less sure than the known error says. In our repeats of gradients over 0.3 × 10²¹ V/m² that passed our other checks, our DFT code's and VASP's sizes differed by over a quarter at 17 of 48 sites of Ni and 12 of 44 of Ir, against 4% of all others.", "The gradients are those of the magnetic state, whose order, uneven filling of the orbitals or slight distortion can give a site a gradient or an asymmetry that the structure's symmetry forbids. Where it makes a site's atoms differ, the largest is given. An NQR line leaves out the hyperfine field of that order, which would split it.", "The remaining notes are on the crystal's structure and ground state.", "r²SCAN puts the magnetic metals Cr, Fe and Co too low in energy beside many of their compounds, so one that has been made can seem unstable, most of all where that element is among its competing phases."], "caution": "Some of these results are doubtful; see the notes after them.", "values": {"sites": {"Co": {"Vzz_1e21_V_per_m2": -2.14, "asymmetry": 0.11, "Vzz_axis": "along c", "isotope": "59Co", "quadrupole_coupling_size_MHz": 21.7, "highest_NQR_line_MHz": 4.65}, "Ni": {"Vzz_1e21_V_per_m2": -0.75, "asymmetry": 0.41, "isotope": "61Ni", "quadrupole_coupling_size_MHz": 2.94, "highest_NQR_line_MHz": 1.51}, "Zn": {"Vzz_1e21_V_per_m2": 6.83, "asymmetry": 0.21, "isotope": "67Zn", "quadrupole_coupling_size_MHz": 20.2, "highest_NQR_line_MHz": 5.99}}}, "structure": {"cell": {"a": 5.606, "c": 5.725}, "sites": [["Co", "2a", 0, 0, 0], ["Ni", "4c", 0, 0.5, 0], ["Zn", "8f", 0.25, 0.25, 0.25]], "relaxed_in": "r²SCAN", "starting_structure": "a calculated one from the Alexandria database"}, "ground_state": {"method": "r²SCAN", "program": "our DFT code", "energy_above_hull_meV_per_atom": 93, "magnetic_order": "antiferromagnetic"}, "notes_on_the_results": {"notes": ["By Löwdin's projections, Co's d orbitals hold 8.19 electrons, and dxy + dx²−y² − (dxz + dyz)/2 − dz² is −0.26, with z along the axis of Vzz. These counts move charge from anions to cations, so they compare only between sites with like neighbours, and to about 0.03 electron. A positive imbalance makes Vzz more positive, but uneven p orbitals, which aren't counted, often outweigh it.", "At Ni and Zn, a coarser mesh of k-points may change the gradient by up to a quarter, or by 0.04 × 10²¹ V/m² where it is small.", "The remaining notes are on the crystal's structure and ground state.", "Only some starts reach its moments, and DFT often gives such a metal moments that the real one lacks, so this one's may not be real."]}, "run_times": {"this_property": ["Our DFT code, r²SCAN single point with electric field gradients, 2 runs (14 atoms, spin-polarised): 38 s (500 k-points) and 58 s (968 k-points) on 16 vCPUs (AMD EPYC).", "Our DFT code, r²SCAN single point (14 atoms, 500 k-points, spin-polarised): 44 s on 16 vCPUs (AMD EPYC).", "Together these used 37 vCPU-minutes."]}}